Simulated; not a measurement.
{"formula": "ZrV2", "space_group": "P6_3/mmc", "property": "surface energy and work function", "of": {"face": "(1 0 -1 1)", "terminations": ["Zr, with 2 V at 0.60 Å beneath it as cut", "ZrV, with V at 0.37 Å beneath it as cut"]}, "method": {"name": "r²SCAN on a slab", "program": "dft"}, "notes": ["Those differ slightly, which adds to the error of any difference between the runs, and can by itself fail a check.", "The cut breaks 37.3 Zr–V (3.06 to 3.12 Å), 13.7 V–V (2.60 to 2.64 Å) and 5.9 Zr–Zr (3.21 Å) bonds per nm², for the two new faces together.", "The slab's two sides differ, so its energy and stress are their means, and any pair of numbers is in the order of the terminations.", "The slab is bare and stoichiometric. A learned potential (PET-OMat) chose its cut and starting positions, from which r²SCAN relaxed it, with its middle held.", "The remaining notes are on the crystal's structure and ground state.", "r²SCAN can give a metal moments that are too large, or that the real one lacks, and can choose the wrong order."], "caution": "Some of these results are doubtful; see the notes after them.", "structure": {"cell": {"a": 5.211, "c": 8.685}, "sites": [["Zr", "4f", "1/3", "2/3", 0.0649], ["V", "2a", 0, 0, 0], ["V", "6h", 0.8329, 0.6658, 0.25]], "relaxed_in": "r²SCAN", "starting_structure": "a calculated one from the Materials Project", "slab": {"atoms": 36, "thickness_A": 12.0, "surface_cell": {"a": 5.21, "b": 10.13, "gamma": 75.1}}}, "values": {"mean_surface_energy_J_per_m2": null, "work_function_eV": null}, "ground_state": {"method": "r²SCAN", "program": "dft", "energy_above_hull_meV_per_atom": 48, "magnetic_order": "ferrimagnetic", "kind_of_order_is_decided_in_this_method": false}, "notes_on_the_results": {"notes": ["The slab, or the cell that it's set against, may not have kept the crystal's state of spins and orbitals. So its figures are unreliable, and none is given as a value.", "The remaining notes are on the crystal's structure and ground state.", "The magnetic order is undecided, since the lowest states are too close to rank with confidence."], "on_the_method": {"known_error": "None applies, since it gives no value."}}, "run_times": {"this_property": ["The learned potential PET-OMat, first guess at the structure, which DFT may not use (12 atoms): 14 s on 4 vCPUs (AMD EPYC).", "The learned potential PET-OMat, screening and relaxations of candidate slabs, 3 runs (at most 96 atoms): from 37 s (1 face) to 1.9 min (12 faces) on 16 vCPUs (Intel Xeon), summing to 3.6 min.", "r²SCAN relaxation in a fixed cell, with its SCF unconverged (36 atoms, 35 k-points, spin-polarised, cell with vacuum): 10 min on 16 vCPUs (AMD EPYC).", "r²SCAN relaxation in a fixed cell (36 atoms, 35 k-points, spin-polarised, cell with vacuum, 7 steps): 65 min on 32 vCPUs (AMD EPYC).", "r²SCAN relaxation in a fixed cell, 4 runs (spin-polarised, cell with vacuum): from 55 min (36 atoms, 28 k-points, 6 steps) to 2.1 h (72 atoms, 14 k-points, 8 steps) on 16 vCPUs (AMD EPYC), summing to 5.2 h.", "r²SCAN single point, 11 runs (spin-polarised): from 25 s (12 atoms, 968 k-points) to 9.7 min (72 atoms, 33 k-points, cell with vacuum) on 16 vCPUs (AMD EPYC), summing to 47 min.", "r²SCAN relaxation in a fixed cell (24 atoms, 49 k-points, spin-polarised, cell with vacuum, 6 steps): 1.8 min on 16 vCPUs (AMD EPYC).", "Together these used 135 vCPU-hours.", "These runs were for 6 cuts of its faces together."]}}